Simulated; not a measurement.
{"material": "amorphous La₅₈Hf₃₆Si₆ oxide", "family": "amorphous high-κ oxides", "design": {"base": "La", "second": "Hf", "second_percent": 36, "third": "Si", "third_percent": 6, "fourth": null, "fourth_percent": 0, "nitrogen": 0}, "nominal_atomic_percent": {"Hf": 13.28, "La": 21.4, "O": 63.1, "Si": 2.21}, "method": "One cell of this glass, which learned potentials quenched from the melt and DFT then relaxed. One cell's values scatter about the glass's. Springs kept the hot anions from pairing. So fast a quench leaves more disorder than a real glass has, and the composition may really crystallise or unmix. VASP then calculated the cells in r²SCAN+rVV10 at one k-point, without spin. A cell counts as relaxed if no force is over 0.15 eV/Å. A learned potential proposes how the ions follow a strain or a field, and directions in which it slides are pinned. That can leave one cell's modulus a fifth too high. The moduli are Voigt's averages, an upper bound. Neighbours are counted within 1.32 times the cation's usual distance to its three nearest anions, and their means are over the cations. The mean bond length averages each kind of bond's median. The formation energy is from the elements' crystals and molecules, whose runs had their own cutoff and k-meshes, with no correction. The electrons' responses are plain r²SCAN's. The spectrum is of independent electrons on a finer mesh, with the empty bands raised by HSE06's shift. Tauc's line is fitted where α is 30,000 to 200,000 per cm, and no gap is given where it ends well below the cells' lowest transitions. The index is at 633 nm, from ε∞ in a finite field, with that spectrum's dispersion.", "check_against_measurements": {"summary": "Against measurements on dense films and bulk glasses of oxides and oxynitrides, this method's mean error, and its root-mean-square error in a change, were: density 1% low and 5% (45 cases); Young's modulus 18% low and 21% (29 cases); index 1% high and 3% (34 cases); dielectric constant κ 3% low and 37% (76 cases); Tauc gap 13% low and 23% (31 cases, and 1 with no value). Over amorphous materials of all sorts, they were 1% high and 2% for 50 bond lengths, and 1% high and 13% for 53 coordination numbers. No formation energy or thermal conductivity was compared.", "properties": {"density": {"bar": "met", "least_change_taken_as_resolved": "12%"}, "Young's modulus": {"bar": "missed, with an error in a change of 21% (23% among films), against a bar of 11% and 64% for predicting no change", "least_change_taken_as_resolved": "26%"}, "refractive index": {"bar": "missed, with an error in a change of 4.1% among films, against a bar of 3.5% and 19% for predicting no change", "least_change_taken_as_resolved": "7%"}, "dielectric constant κ": {"bar": "missed, with an error in a change of 37% (45% among films), against a bar of 15% and 90% for predicting no change", "least_change_taken_as_resolved": "57%"}, "Tauc gap": {"bar": "missed, with an error in a change of 23%, against a bar of 9% and 39% for predicting no change", "least_change_taken_as_resolved": "26%"}, "mean bond length": {"bar": "missed, with an error in a change of 2.7% among films, against a bar of 2% and 22% for predicting no change", "least_change_taken_as_resolved": "4%"}, "mean coordination number": {"bar": "missed, with an error in a change of 13% (15% among films), against a bar of 10% and 69% for predicting no change", "least_change_taken_as_resolved": "17%"}}}, "known_limit": "In the comparison with measurements, five of nine films with much La or Zr had a calculated κ of 1.6 to 1.8 times the measured one, though two of LaLuO₃ had a third too little. So a rise in κ that comes from adding either may not be real.", "atoms_in_the_cell": {"Hf": 13, "La": 22, "O": 63, "Si": 2}, "density_g_per_cm3": 7.168, "youngs_modulus_gpa": 86.465, "mean_coordination": 6.486, "mean_bond_length_angstrom": 2.325, "formation_energy_ev_per_atom": -3.724, "static_dielectric_constant": 21.554, "refractive_index": 2.044, "tauc_gap_ev": 5.491, "bulk_modulus_gpa": 87.059, "shear_modulus_gpa": 32.397, "electronic_dielectric_constant": 4.061, "hse06_gap_between_levels_at_gamma_ev": 5.269, "failures": [], "structure_from_the_learned_potential": {"cubic_cell_side_angstrom": 11.449, "positions_angstrom": {"Hf": [[2.878, 6.305, 5.487], [0.134, 2.654, 1.55], [8.568, 1.062, 4.897], [5.939, 6.243, 4.238], [4.23, 3.686, 5.858], [3.743, 8.26, 3.135], [2.77, 9.429, 5.945], [9.199, 6.986, 5.58], [8.894, 4.346, 2.789], [3.459, 6.244, 9.961], [2.013, 9.1, 0.641], [5.374, 2.901, 9.26], [5.806, 2.283, 3.52]], "La": [[5.416, 8.588, 0.028], [0.446, 7.632, 8.062], [11.136, 0.198, 10.728], [7.507, 3.888, 6.712], [8.756, 2.971, 10.062], [0.084, 0.341, 6.91], [4.296, 0.836, 0.407], [2.62, 0.342, 3.364], [6.273, 4.742, 0.554], [7.921, 0.478, 1.341], [2.961, 10.663, 9.136], [7.132, 11.362, 9.254], [11.03, 5.451, 11.09], [11.345, 4.03, 5.511], [0.353, 6.807, 2.96], [2.976, 4.537, 2.142], [5.546, 7.852, 7.244], [10.647, 10.33, 3.219], [6.258, 10.226, 4.42], [8.137, 7.862, 2.044], [7.981, 6.633, 9.333], [1.794, 3.067, 8.966]], "O": [[5.137, 10.648, 10.282], [1.737, 11.095, 5.288], [9.608, 4.95, 9.289], [1.25, 9.987, 2.359], [11.042, 6.291, 6.286], [8.559, 3.673, 0.857], [2.02, 8.004, 4.56], [5.232, 7.085, 9.337], [3.847, 9.586, 1.523], [0.279, 7.645, 0.659], [6.486, 1.02, 5.059], [3.034, 8.291, 10.47], [10.625, 0.855, 1.581], [8.202, 10.706, 6.145], [2.694, 7.445, 7.149], [4.518, 7.923, 5.151], [0.836, 4.652, 1.373], [7.832, 6.23, 7.022], [2.278, 11.058, 11.38], [6.178, 1.972, 10.949], [7.232, 6.906, 0.116], [10.027, 7.614, 10.136], [7.547, 9.139, 8.187], [5.543, 0.548, 2.505], [9.166, 2.507, 6.131], [6.025, 4.045, 4.734], [9.88, 9.5, 0.766], [1.122, 0.766, 9.001], [2.445, 7.399, 1.89], [0.427, 9.42, 10.398], [9.757, 5.961, 1.912], [5.686, 7.844, 2.698], [7.922, 2.381, 3.314], [9.927, 8.036, 3.918], [9.773, 8.555, 6.872], [10.659, 3.398, 3.192], [4.013, 5.994, 3.656], [3.909, 4.343, 9.363], [4.101, 5.775, 0.307], [7.291, 7.676, 4.844], [8.3, 10.92, 3.405], [10.508, 0.527, 4.749], [8.814, 0.663, 10.646], [4.307, 9.926, 7.146], [4.879, 5.676, 6.148], [3.757, 1.658, 9.595], [3.896, 10.099, 4.18], [9.662, 10.791, 8.313], [0.581, 2.6, 7.11], [5.015, 3.243, 1.884], [7.108, 5.505, 2.731], [1.552, 5.262, 4.177], [7.114, 9.833, 0.923], [2.515, 4.484, 6.464], [1.458, 5.81, 9.59], [9.06, 5.1, 4.763], [11.324, 2.805, 10.946], [2.013, 2.163, 1.864], [1.381, 9.709, 7.464], [6.789, 4.448, 9.648], [3.876, 2.379, 4.364], [7.24, 2.062, 8.461], [5.151, 2.81, 7.255]], "Si": [[10.735, 8.581, 11.214], [8.828, 9.783, 7.347]]}}, "structure_relaxed_by_dft": {"cubic_cell_side_angstrom": 11.426, "positions_angstrom": {"Hf": [[2.801, 6.26, 5.544], [0.153, 2.754, 1.533], [8.506, 0.992, 4.84], [6.098, 6.248, 4.637], [4.134, 3.709, 5.99], [3.892, 8.175, 3.108], [2.542, 9.494, 5.849], [9.258, 7.008, 5.475], [8.881, 4.304, 2.847], [3.427, 6.048, 10.167], [2.008, 9.077, 0.644], [5.473, 2.801, 9.383], [5.724, 2.295, 3.674]], "La": [[5.371, 8.478, 11.387], [0.417, 7.616, 8.086], [11.273, 0.294, 10.713], [7.454, 3.724, 6.769], [8.834, 2.971, 9.938], [11.407, 0.397, 6.897], [4.506, 0.686, 0.543], [2.643, 0.362, 3.316], [6.329, 4.696, 0.588], [8.03, 0.874, 1.247], [3.016, 10.63, 9.028], [7.006, 11.195, 9.355], [10.919, 5.491, 11.114], [11.302, 4.042, 5.511], [0.444, 6.748, 2.971], [3.075, 4.485, 2.283], [5.208, 8.089, 7.535], [10.549, 10.319, 3.094], [6.178, 10.153, 4.423], [8.163, 7.692, 2.12], [7.909, 6.596, 9.148], [1.601, 3.244, 8.918]], "O": [[5.152, 9.626, 9.414], [1.647, 11.206, 5.248], [9.612, 5.034, 9.112], [1.184, 10.083, 2.241], [11.198, 6.357, 6.173], [8.774, 3.599, 0.879], [2.142, 7.923, 4.523], [5.12, 6.717, 9.384], [3.841, 9.55, 1.458], [0.163, 7.692, 0.726], [6.486, 1.084, 5.192], [2.947, 8.071, 10.51], [10.615, 0.945, 1.521], [8.193, 10.539, 5.987], [2.675, 7.572, 7.091], [5.049, 8.0, 5.12], [0.9, 4.714, 1.36], [7.455, 6.21, 6.576], [2.428, 11.009, 11.278], [6.37, 2.281, 11.188], [7.284, 6.917, 0.013], [9.988, 7.618, 10.077], [7.486, 9.081, 8.111], [5.24, 0.537, 2.814], [9.118, 2.437, 6.062], [5.974, 4.031, 4.932], [9.617, 9.462, 0.721], [1.284, 0.894, 8.946], [2.451, 7.415, 1.911], [0.374, 9.458, 10.453], [9.746, 5.921, 1.948], [5.832, 8.172, 2.489], [7.851, 2.418, 3.316], [10.114, 8.043, 3.902], [9.673, 8.388, 6.953], [10.681, 3.388, 3.222], [4.164, 6.09, 3.753], [3.82, 3.989, 9.818], [4.209, 5.786, 0.527], [7.595, 7.688, 4.462], [8.18, 10.974, 3.225], [10.432, 0.43, 4.725], [8.958, 0.734, 10.569], [4.097, 10.079, 6.887], [4.661, 5.697, 6.245], [4.582, 0.996, 9.603], [3.76, 9.955, 4.135], [9.608, 10.752, 8.196], [0.216, 2.69, 7.263], [5.074, 3.226, 1.989], [7.109, 5.463, 2.843], [1.68, 5.135, 4.202], [6.437, 10.793, 0.198], [2.379, 4.446, 6.654], [1.425, 5.702, 9.612], [9.192, 5.088, 4.767], [11.359, 2.89, 10.868], [1.995, 2.189, 1.884], [1.198, 9.727, 7.421], [6.869, 4.432, 9.536], [3.774, 2.498, 4.423], [7.235, 1.98, 8.512], [5.063, 2.876, 7.396]], "Si": [[10.611, 8.608, 11.201], [8.763, 9.712, 7.285]]}}, "run_times": ["melt and quench on the learned potential PET-MAD-S 1.6 (with VASP's single points, to correct its pressure), 6 runs (98 to 103 atoms): 9,522 to 21,908 s each on 4 vCPUs (AMD EPYC).", "r²SCAN+rVV10 relaxation in VASP, 6 runs (98 to 103 atoms): 723 to 6,860 s each on 16 vCPUs (AMD EPYC).", "r²SCAN response to a field in VASP, 4 runs (98 to 103 atoms): 1,515 to 4,076 s each on 16 vCPUs (AMD EPYC, Intel Xeon).", "r²SCAN+rVV10 force constants in VASP, 4 runs (98 to 103 atoms): 2,020 to 4,034 s each on 16 vCPUs (AMD EPYC).", "r²SCAN+rVV10 elastic constants in VASP, 5 runs (98 to 103 atoms): 1,811 to 5,356 s each on 16 vCPUs (AMD EPYC, Intel Xeon).", "HSE06 levels in VASP, 4 runs (98 to 103 atoms): 492 to 746 s each on 16 vCPUs (AMD EPYC).", "r²SCAN optical spectrum in VASP, 4 runs (98 to 103 atoms): 1,123 to 1,814 s each on 16 vCPUs (AMD EPYC).", "r²SCAN+rVV10 elastic constants in VASP, with no result: 3,551 s on 16 vCPUs (AMD EPYC)."]}